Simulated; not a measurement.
{"defect": "interstitial In", "place": "4.5 Å into the amorphous Al₂O₃ from interface 2, amorphous InGaZn₄O₇ over amorphous Al₂O₃", "stack": "amorphous Al₂O₃ on amorphous InGaZn₄O₇", "series": ["interstitial In in a stack of amorphous Al₂O₃ on amorphous InGaZn₄O₇, by its depth at interface 2, amorphous InGaZn₄O₇ over amorphous Al₂O₃"], "model": "The clean cell has 273 atoms and is 11.0 × 11.0 Å in the plane. It repeats 14 Å of amorphous InGaZn₄O₇ and 11 Å of amorphous Al₂O₃, with no vacuum. The periodic stack has 14 Å of amorphous InGaZn₄O₇ and 11 Å of amorphous Al₂O₃, with two abrupt interfaces and no hydrogen. Both glasses were melted and quenched together, with walls to keep their cations from mixing, on the learned potential NEP89, and then annealed on the learned potential PET-MAD, while a restraint kept the layers from polarising along the normal. This one was chosen from 10 that r²SCAN relaxed, by their energies, gaps, built-in fields and odd coordinations. r²SCAN aged it by keeping whichever of 490 local disturbances lowered it, and relaxed its atoms and its period at a fixed area. The disorder of so small a cell leaves a built-in field of about 0.6 V/nm in the amorphous Al₂O₃, in r²SCAN. It is one model of many possible local structures.", "method": "Plane-wave PAW DFT in our DFT code, with waves that fade out about a cutoff of 510 eV and end at 561, the one k-point (¼, ¼, ¼) and 0.01 eV of Gaussian smearing. The meta-GGA r²SCAN and the screened hybrid HSE06 each relaxed all the atoms, at a fixed lattice. The learned potential PET-MAD, which knows no charge, relaxed 76 starts near this site and proposed 23 forms. Rough neutral single points, and then the relaxed states' orbitals, suggested which charges could be stable with the Fermi level between about -0.1 and 4.1 eV on HSE06's scale below. No charge past ±4 was tried, nor past ±2 in a cell that differs from the clean one only by an O atom or an added H. r²SCAN relaxed the likeliest forms, and some that were built by rule, with the charge +3, +2, +1 or 0. In each charge that it held, it also relaxed any new form among the lowest two that another learned potential found from those forms and 32 or more distortions. That search had two rounds, whose starts and forms are counted together, repeats included. The second had more and other distortions, and handed up to twice as many forms to r²SCAN. In the end, in the model of the images, one Gaussian and its dipole were replaced, unless that gave a lower energy, by three Gaussian charges of either sign, at the defect's centre and 4 Å above and below it, which add up to its own and are fitted to the far atoms' potential. The forms were then ranked again. HSE06 relaxed the lowest of them and further starts, with the charge +3, +2 or +1. Each charge's lowest state was then solved again, in every functional, with a free spin and a search for lower electronic states. A charge counts only if it stays at the defect. Its periodic images are removed by this study's own solution of Komsa and Pasquarello's model, with a Gaussian charge and a fitted dipole between layers of calculated permittivity, lined up at the far atoms. As a check, HSE06 relaxed each state again in a cell of twice the area, without that search. A layer's band edges are calculated apart, in the same functional on a k-mesh, and lined up by the potential at its inner atoms. They are the bulk material's, and lack a thin layer's confinement, though a monolayer's are those of the lone sheet. A crystal's have r²SCAN's shift from spin–orbit coupling, which nothing else has, and a glass's lie in the tails of its bands. No energy has vibrations or temperature.", "known_errors": "Against 10 measured levels of dangling bonds at Si and SiC under SiO₂, HSE06 was 0.58 eV off on average (28% of the gap). That failed our check, as it did no better between like cases than predicting no change. On Si its +1/0 levels were on average 0.31 eV too low (28%), and its 0/−1 levels 0.13 eV too high (12%). On SiC those of a C adatom over a second-layer C, which may not be the measured centre, were 2.01 eV too high (62%). Against 46 measured levels of main-group defects in bulk crystals, placed in the middle of such stacks' channels, HSE06 gave a value for 43, and was 0.13 eV off on average (7% of the gap). That missed our marks, but beat predicting no change between like cases. Against 24 measured levels of transition metals placed likewise, HSE06 was 0.18 eV off on average (13% of the gap). That passed our check. Against 9 measured levels in insulators, which are less surely assigned, HSE06 gave a value for 7, and was 0.54 eV off on average (8% of the insulator's calculated gap), mostly too low. That missed our marks, but beat predicting no change between like cases. Against 36 measured valence offsets at insulators, HSE06 was 0.73 eV off on average (36% of their size), mostly too low. That missed our marks, but beat predicting no change between like cases. HSE06's isotropic hyperfine couplings were a median of 22% from 9 measured ones. That missed our marks, but beat predicting no change between like cases. A 4×4 k-mesh moved r²SCAN's formation energies of seven defects by up to 0.03 eV (about 1%) in a stack on Si that is 12 Å wide, and a Si vacancy's by 0.18 eV (about 5%) in one of 11 Å. The search for forms had one round unless the method says two, and it can miss a lower one, above all in a glass. After one round, a harder search put some charge over 0.1 eV lower in r²SCAN in 18 of 70 random defects, by 0.55 eV on average (19% of those formation energies) and up to 1.3. After two, a third round did so in 8 of 50 others, by 0.47 eV on average (23% of those formation energies) and up to 1.0. A state with fewer than two unpaired electrons had our DFT code's light search for lower electronic states, and its standard one lowered none of 180 such states. In 139 defects, VASP's r²SCAN levels on the same structures differed by 0.02 eV on average (0.8% of the first layer's HSE06 gap).", "notes": ["The defect may have further levels in its own layer's wider gap, since a charge whose orbital lies in the bands of amorphous InGaZn₄O₇ can't be kept on it here.", "In HSE06 the valence band of amorphous Al₂O₃ reaches into the gap of amorphous InGaZn₄O₇, to 0.15 eV, so a level or a Fermi level under that lies in that band.", "At a level outside the gap of amorphous InGaZn₄O₇, one of the two charges would in time give its carrier to those bands. It stays at the defect here, since this thin cell's gap is wider or its own atoms hold it."], "conventions": "Edges, levels and orbitals count from each functional's own valence edge of amorphous InGaZn₄O₇, where that layer comes nearest to the defect. A formation energy has the Fermi level there, and exchanges atoms with tetragonal In. A solid element has its r²SCAN structure, a dense k-mesh, and no spin unless it's Cr, Mn, Fe, Co or Ni. A hybrid's energy for a metal is a doubtful zero, as the program often warned there of an unstable state, and its search lowered Co and Ni by 0.1 to 0.3 eV an atom. Atoms keep their numbers in the clean stack. The near atoms' places count from the defect's centre, with z across the layers. Each is at its periodic image nearest that, so a bond may cross the cell's edge. An IAO charge is an atom's charge in our DFT code's intrinsic atomic orbitals. A distortion includes any shift of whole layers against each other, which so small a cell can exaggerate.", "band_edges_eV": {"HSE06": {"amorphous InGaZn₄O₇": {"valence": 0.0, "conduction": 2.47}, "amorphous Al₂O₃": {"valence": 0.15, "conduction": 5.59}}, "HISS": {"amorphous InGaZn₄O₇": {"valence": 0.0, "conduction": 3.4}, "amorphous Al₂O₃": {"valence": 0.07, "conduction": 6.57}}, "TASK": {"amorphous InGaZn₄O₇": {"valence": 0.0, "conduction": 2.25}, "amorphous Al₂O₃": {"valence": -0.02, "conduction": 6.1}}, "r²SCAN": {"amorphous InGaZn₄O₇": {"valence": 0.0, "conduction": 1.32}, "amorphous Al₂O₃": {"valence": 0.1, "conduction": 4.47}}}, "lowest held charges as the Fermi level rises through the gap of amorphous InGaZn₄O₇": {"HSE06": ["+3"], "HISS": ["+3"], "TASK": ["+3"], "r²SCAN": ["+3"]}, "charge_transition_levels": [{"charges": "+3/+2", "eV": {"HSE06": 3.41, "HISS": 4.08, "TASK": 2.69, "r²SCAN": 2.49}, "against amorphous InGaZn₄O₇": {"over the conduction edge": ["HSE06", "HISS", "TASK", "r²SCAN"]}, "in_HSE06": {"both_charges_can_be_the_lowest": false, "mass_weighted_distortion_angstrom_root_u": 10.2, "note": "The two charges differ in their bonds, so the distortion and any relaxation energy include that rebonding, which may have a barrier.", "note_on_the_distortion": "Its largest move is O142's, about 9 Å from the defect, and may be a rearrangement of the stack's own. The atoms within 5 Å of the defect give 6.4 Å√u.", "from the edges of amorphous InGaZn₄O₇, eV": {"over_valence": 3.41, "under_conduction": -0.94}, "from the edges of amorphous Al₂O₃, eV": {"over_valence": 3.26, "under_conduction": 2.18}, "at the fixed atoms of charge +2": {"vertical_level_eV": 1.15, "relaxation_energy_eV": 2.26}, "eV in a cell of twice the area": 3.43}}, {"charges": "+3/+1", "eV": {"HSE06": 2.99, "HISS": 3.63, "TASK": 2.43, "r²SCAN": 2.12}, "against amorphous InGaZn₄O₇": {"over the conduction edge": ["HSE06", "HISS", "TASK", "r²SCAN"]}, "in_HSE06": {"both_charges_can_be_the_lowest": true, "mass_weighted_distortion_angstrom_root_u": 11.0, "note": "The two charges differ in their bonds, so the distortion and any relaxation energy include that rebonding, which may have a barrier.", "note_on_the_distortion": "Its largest move is O142's, about 9 Å from the defect, and may be a rearrangement of the stack's own. The atoms within 5 Å of the defect give 7.3 Å√u.", "from the edges of amorphous InGaZn₄O₇, eV": {"over_valence": 2.99, "under_conduction": -0.52}, "from the edges of amorphous Al₂O₃, eV": {"over_valence": 2.84, "under_conduction": 2.6}, "eV in a cell of twice the area": 3.03}}, {"charges": "+2/+1", "eV": {"HSE06": 2.58, "HISS": 3.18, "TASK": 2.16, "r²SCAN": 1.75}, "against amorphous InGaZn₄O₇": {"over the conduction edge": ["HSE06", "r²SCAN"], "in the gap": ["HISS", "TASK"]}, "in_HSE06": {"both_charges_can_be_the_lowest": false, "mass_weighted_distortion_angstrom_root_u": 3.8, "note": "The two charges differ in their bonds, so the distortion and any relaxation energy include that rebonding, which may have a barrier.", "from the edges of amorphous InGaZn₄O₇, eV": {"over_valence": 2.58, "under_conduction": -0.11}, "from the edges of amorphous Al₂O₃, eV": {"over_valence": 2.43, "under_conduction": 3.01}, "at the fixed atoms of charge +1": {"vertical_level_eV": 1.27, "relaxation_energy_eV": 1.31}, "eV in a cell of twice the area": 2.63}}], "U = E(q+1) + E(q−1) − 2E(q), in eV, by q": {"+2": {"HSE06": -0.83, "HISS": -0.91, "TASK": -0.53, "r²SCAN": -0.74}}, "charge_states": [{"charge": "+3", "formation_energy_eV": {"HSE06": -6.28, "HISS": -7.99, "r²SCAN": -3.94}, "in_HSE06": {"net_spin_moment_mu_B": 0, "atoms": [{"atom": "In274", "bonds_angstrom": {"O263": 2.099, "O244": 2.141, "O206": 2.142, "O266": 2.302, "O129": 2.335, "O204": 2.381}, "iao_charge": 1.34}, {"atom": "Zn63", "bonds_angstrom": {"O96": 1.883, "O258": 1.906, "O202": 1.934, "O128": 2.128}, "bond_angles_degrees": [88.1, 88.9, 101.7, 117.1, 123.6, 134.0], "iao_charge": 1.51, "iao_charge_in_the_clean_stack": 1.51}, {"atom": "O142", "bonds_angstrom": {"Zn48": 1.953, "Zn62": 1.953, "Al166": 1.965, "Zn45": 2.137}, "bond_angles_degrees": [91.9, 97.0, 105.2, 108.0, 122.8, 127.7], "iao_charge": -1.22, "iao_charge_in_the_clean_stack": -1.35}, {"atom": "Al164", "bonds_angstrom": {"O209": 1.792, "O252": 1.815, "O70": 1.854, "O261": 1.856, "O87": 1.955}, "iao_charge": 1.31, "iao_charge_in_the_clean_stack": 1.35}, {"atom": "O206", "bonds_angstrom": {"Al151": 1.745, "Al167": 1.846, "In274": 2.142}, "bond_angles_degrees": [88.1, 102.5, 169.2], "iao_charge": -0.87, "iao_charge_in_the_clean_stack": -0.91}, {"atom": "Al193", "bonds_angstrom": {"O214": 1.755, "O221": 1.788, "O199": 1.806, "O236": 1.869}, "bond_angles_degrees": [91.6, 91.8, 110.7, 116.9, 119.1, 120.6], "iao_charge": 1.34, "iao_charge_in_the_clean_stack": 1.33}, {"atom": "O263", "bonds_angstrom": {"Al183": 1.771, "Al190": 1.791, "In274": 2.099}, "bond_angles_degrees": [102.2, 117.8, 118.5], "iao_charge": -0.86, "iao_charge_in_the_clean_stack": -0.91}], "new_bonds_angstrom": {"O70–Al164": 1.85, "O87–Al164": 1.96, "O127–Al172": 2.08, "O129–In274": 2.34, "O142–Al166": 1.97, "Al193–O236": 1.87, "O204–In274": 2.38, "O206–In274": 2.14, "O244–In274": 2.14, "O263–In274": 2.1, "O266–In274": 2.3}, "broken_bonds_angstrom": {"Zn63–O142": 3.36, "Al164–O206": 3.29, "Al193–O263": 2.73}, "largest_move_of_a_host_atom_angstrom": {"within 5 Å": 0.61, "beyond": 0.91}, "included_correction_for_periodic_images_eV": 0.95, "near_atoms_angstrom": {"In274": [0.16, 0.04, 0.03], "O263": [-1.81, -0.69, -0.08], "O244": [0.66, -0.98, -1.79], "O206": [0.95, 1.45, -1.37], "O129": [-0.44, 0.45, 2.25], "O204": [1.04, -1.71, 1.39], "O266": [2.46, -0.03, 0.02], "O225": [-1.72, 1.88, -1.01], "Al183": [-2.5, 0.29, -1.38], "Al167": [2.15, 0.15, -1.91], "O100": [0.28, 2.68, 1.05], "Al156": [-0.18, -1.31, 2.65], "Al151": [0.0, 2.87, -1.05], "O196": [-0.41, -3.11, -0.47], "Al169": [0.88, 1.83, 2.43], "Al190": [-2.04, -2.47, -0.15], "Al172": [2.75, -1.72, 0.75], "O221": [-3.39, 1.27, 1.76], "O199": [-4.21, 0.19, -0.87], "Al193": [-4.26, -0.05, 0.92], "O252": [-0.69, 1.48, -4.19], "O209": [-0.38, 3.76, -2.6], "O214": [-4.12, -1.66, 1.61], "Al164": [0.2, 3.06, -4.14], "O236": [5.12, 0.86, 1.06], "O261": [1.98, 2.55, -4.36], "O70": [-1.33, 3.64, -5.01], "O87": [0.84, 4.73, -4.95], "Al166": [-0.43, 4.62, -6.38], "Zn62": [-0.48, -4.1, -8.02], "O258": [1.51, -2.62, -8.79], "Zn48": [2.72, -5.29, -7.24], "O142": [0.81, 5.5, -7.62], "Zn45": [0.71, 4.04, -9.17], "Zn63": [2.76, -3.73, -9.71], "O96": [3.8, -5.05, -8.87], "O202": [4.06, -2.85, -10.83], "O128": [1.41, -3.74, -11.36]}}, "change of HSE06's formation energy in a cell of twice the area, eV": -0.11, "higher_forms_without_the_electronic_search": {"r²SCAN": [{"eV_higher": 0.89, "net_spin_moment_mu_B": 0, "new_bonds_angstrom": {"Zn43–O235": 1.97, "Zn58–O212": 2.06, "O70–Al164": 2.04, "O100–In274": 2.12, "O129–In274": 2.05, "O135–In274": 2.45, "Al152–O235": 1.77, "O221–In274": 2.07, "O225–In274": 2.13, "O263–In274": 2.32}, "broken_bonds_angstrom": {"In20–O135": 2.57, "Zn43–O89": 2.92, "Zn58–O235": 2.65, "O129–Al152": 3.8, "Al151–O225": 2.53, "Al170–O235": 2.84, "Al173–O201": 2.55, "Al176–O229": 2.52, "Al184–O235": 2.94}}]}}, {"charge": "+2", "formation_energy_eV": {"HSE06": -2.87, "HISS": -3.91, "r²SCAN": -1.45}, "in_HSE06": {"net_spin_moment_mu_B": 1, "atoms": [{"atom": "In274", "bonds_angstrom": {"O244": 2.156, "O263": 2.191, "O204": 2.439, "O266": 2.496}, "bond_angles_degrees": [66.7, 71.0, 95.2, 96.7, 102.0, 161.6], "iao_charge": 0.99}, {"atom": "Zn60", "bonds_angstrom": {"O93": 1.946, "O110": 1.955, "O79": 1.98, "O253": 2.17}, "bond_angles_degrees": [82.3, 84.1, 109.8, 112.5, 124.7, 124.9], "iao_charge": 1.47, "iao_charge_in_the_clean_stack": 1.47}, {"atom": "O80", "bonds_angstrom": {"Ga7": 1.853, "Zn37": 1.929, "Zn66": 1.946}, "bond_angles_degrees": [112.2, 115.3, 132.4], "iao_charge": -1.15, "iao_charge_in_the_clean_stack": -1.16}, {"atom": "Al193", "bonds_angstrom": {"O214": 1.764, "O221": 1.794, "O199": 1.818, "O236": 1.94}, "bond_angles_degrees": [88.1, 88.4, 114.3, 114.4, 116.6, 124.2], "iao_charge": 1.33, "iao_charge_in_the_clean_stack": 1.33}, {"atom": "O263", "bonds_angstrom": {"Al190": 1.767, "Al183": 1.781, "In274": 2.191}, "bond_angles_degrees": [95.8, 110.0, 118.8], "iao_charge": -0.85, "iao_charge_in_the_clean_stack": -0.91}], "new_bonds_angstrom": {"O127–Al172": 2.23, "Al193–O236": 1.94, "O204–In274": 2.44, "O244–In274": 2.16, "O263–In274": 2.19, "O266–In274": 2.5}, "broken_bonds_angstrom": {"Zn60–O80": 2.69, "Al193–O263": 2.39}, "largest_move_of_a_host_atom_angstrom": {"within 5 Å": 0.35, "beyond": 0.29}, "hirshfeld_spins": {"In274": 0.44, "O129": 0.07}, "hyperfine_couplings_MHz": [{"atom": "In274", "isotope": "In-115", "isotropic": 12025.5, "principal_values": [11968.7, 11981.1, 12126.8]}, {"atom": "O129", "isotope": "O-17", "isotropic": -88.8, "principal_values": [-111.7, -77.6, -77.0]}, {"atom": "O263", "isotope": "O-17", "isotropic": -59.2, "principal_values": [-79.0, -49.5, -49.2]}, {"atom": "O266", "isotope": "O-17", "isotropic": -50.5, "principal_values": [-69.8, -40.9, -40.8]}], "localised_orbitals": [{"eV": 1.8, "spin": "up", "filling": 1.0, "share_on_the_near_atoms": 0.9, "largest_shares": {"In274": 0.4, "O129": 0.08, "O266": 0.07, "O100": 0.07}}, {"eV": 3.37, "spin": "down", "filling": 0.0, "share_on_the_near_atoms": 0.79, "largest_shares": {"In274": 0.36, "O129": 0.07, "O263": 0.06, "O266": 0.05}}], "included_correction_for_periodic_images_eV": 0.38, "near_atoms_angstrom": {"In274": [-0.04, -0.02, 0.02], "O244": [0.6, -0.91, -1.84], "O263": [-2.11, -0.75, -0.05], "O204": [1.04, -1.68, 1.44], "O266": [2.45, 0.05, -0.11], "O129": [-0.58, 0.47, 2.45], "O225": [-1.78, 1.79, -1.03], "O206": [1.0, 1.7, -1.9], "O100": [0.21, 2.72, 1.01], "Al167": [2.11, 0.24, -2.0], "Al156": [-0.21, -1.28, 2.69], "Al183": [-2.61, 0.25, -1.43], "Al151": [0.08, 2.85, -0.9], "O196": [-0.43, -2.98, -0.48], "Al169": [0.8, 1.79, 2.38], "Al172": [2.7, -1.6, 0.69], "Al190": [-2.12, -2.51, -0.21], "O221": [-3.43, 1.26, 1.78], "Al193": [-4.21, -0.07, 0.88], "O199": [-4.32, 0.2, -0.91], "O214": [-4.18, -1.66, 1.64], "O236": [5.1, 0.87, 1.06], "Zn66": [2.6, -2.96, 7.38], "O80": [4.54, -3.11, 7.42], "Ga7": [-5.11, -1.86, 7.57], "O110": [2.1, -2.7, 9.33], "Zn37": [5.23, -4.89, 7.15], "Zn60": [3.75, -3.55, 9.95], "O79": [3.77, -5.45, 9.41], "O93": [5.25, -2.61, 10.76], "O253": [3.56, -4.35, 11.96]}}, "change of HSE06's formation energy in a cell of twice the area, eV": -0.09, "higher_forms_without_the_electronic_search": {"HSE06": [{"eV_higher": 0.07, "net_spin_moment_mu_B": 1, "new_bonds_angstrom": {"Zn34–O143": 2.29, "Al162–O203": 1.95, "Al183–O220": 2.15, "Al183–O250": 1.89, "Al193–O236": 2.03, "O225–In274": 2.11, "O244–In274": 2.23, "O263–In274": 2.14}, "broken_bonds_angstrom": {"Al183–O225": 3.36}}], "r²SCAN": [{"eV_higher": 0.09, "net_spin_moment_mu_B": 1, "new_bonds_angstrom": {"Zn34–O143": 2.28, "Al162–O203": 1.95, "Al183–O220": 2.17, "Al183–O250": 1.9, "Al193–O236": 2.04, "O225–In274": 2.12, "O244–In274": 2.24, "O263–In274": 2.15}, "broken_bonds_angstrom": {"Al183–O225": 3.34}}]}}, {"charge": "+1", "formation_energy_eV": {"HSE06": -0.29, "HISS": -0.73, "r²SCAN": 0.29}, "in_HSE06": {"net_spin_moment_mu_B": 0, "atoms": [{"atom": "In274", "bonds_angstrom": {"O244": 2.3, "Al151": 2.953}, "bond_angles_degrees": [97.8], "iao_charge": 0.66}], "new_bonds_angstrom": {"Al151–In274": 2.95, "O244–In274": 2.3}, "largest_move_of_a_host_atom_angstrom": {"within 5 Å": 0.24, "beyond": 0.19}, "localised_orbitals": [{"eV": 1.93, "spin": "both", "filling": 1.0, "share_on_the_near_atoms": 0.91, "largest_shares": {"In274": 0.42, "O129": 0.07}}], "included_correction_for_periodic_images_eV": 0.1, "near_atoms_angstrom": {"In274": [0.0, 0.0, 0.0], "O244": [0.69, -0.96, -1.97], "O263": [-2.4, -0.78, 0.03], "O266": [2.53, 0.03, -0.14], "O204": [1.13, -1.74, 1.55], "O129": [-0.62, 0.5, 2.6], "O206": [1.03, 1.71, -1.94], "O225": [-1.82, 1.82, -1.05], "O100": [0.16, 2.75, 1.04], "Al151": [0.07, 2.82, -0.88], "Al156": [-0.19, -1.23, 2.69], "Al167": [2.15, 0.24, -2.03], "O196": [-0.42, -2.9, -0.46], "Al183": [-2.62, 0.27, -1.41], "Al169": [0.76, 1.77, 2.37], "Al172": [2.7, -1.58, 0.7], "Al190": [-2.14, -2.5, -0.22]}}, "change of HSE06's formation energy in a cell of twice the area, eV": -0.03}], "charges_tried_and_not_held": {"r²SCAN": {"0": "an electron lay in the stack's own empty states, wholly or in part"}}, "agreement_of_the_functionals": {"formation_energies_of_one_sign": "2 of 3"}, "run_times": ["r²SCAN relaxation in our DFT code, 11 runs (273 to 274 atoms): 41 to 914 s each on 16 vCPUs (AMD EPYC, AMD EPYC 9755, Intel Xeon, Intel Xeon 6975P-C).", "search of the defect's forms with the learned potential PET-MAD, 2 runs (274 atoms): 465 to 581 s each on 16 vCPUs (AMD EPYC).", "r²SCAN single point with a search for lower states in our DFT code, 4 runs (273 to 274 atoms): 149 to 443 s each on 16 vCPUs (AMD EPYC, Intel Xeon).", "r²SCAN rough single points on the proposed forms in our DFT code, 6 runs (274 atoms): 88 to 323 s each on 16 vCPUs (AMD EPYC, Intel Xeon).", "relaxations with a learned potential, and not DFT, 6 runs (274 atoms): 6 to 16 s each on one shared H100.", "r²SCAN relaxation in our DFT code, 8 runs (273 to 274 atoms): 12 to 23 s each on one H100.", "HSE06 relaxation in our DFT code (273 atoms): 400 s on 16 vCPUs (AMD EPYC).", "HSE06 single point with a search for lower states in our DFT code (273 atoms): 607 s on 32 vCPUs (AMD EPYC).", "HSE06 relaxation in our DFT code, 7 runs (274 to 547 atoms): 18 to 88 s each on one H100.", "HSE06 single point with a search for lower states in our DFT code, 5 runs (274 atoms): 38 to 47 s each on one H100.", "HISS single point with a search for lower states in our DFT code, 3 runs (274 atoms): 54 to 83 s each on one H100.", "HISS single point with a search for lower states in our DFT code (273 atoms): 625 s on 32 vCPUs (AMD EPYC).", "TASK single point with a search for lower states in our DFT code, 3 runs (274 atoms): 13 to 17 s each on one H100.", "TASK single point with a search for lower states in our DFT code (273 atoms): 135 s on 16 vCPUs (AMD EPYC).", "HSE06 relaxation in our DFT code (546 atoms): 30 s on one H200."]}